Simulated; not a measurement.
{"formula": "SrCo6S8", "space_group": "R-3", "property": "electric field gradients and quadrupole couplings", "method": {"name": "r²SCAN", "program": "dft", "known_error": "In our tests on 74 crystals, none a known magnet or with a U, 83 quadrupole couplings lay typically 10% from the measured ones, but small ones can be far off, and in four salts with nearly degenerate d orbitals Fe's Mössbauer splittings were mostly 1.6 to 3 times too large."}, "notes": ["The gradients are for atoms at rest. Vzz is the tensor's principal value of largest size. A coupling is the size of eQVzz/h, for the isotope's tabulated quadrupole moment Q (Stone, IAEA, INDC(NDS)-0833, 2021). A site's number counts its element's sites in the structure's order.", "The remaining notes are on the crystal's structure and ground state.", "Without a U, r²SCAN can turn an insulating sulfide or selenide with moments into a metal, as r²SCAN did GaV₄S₈ in our tests, though most such metals had no gap in HSE06 either.", "r²SCAN can give a metal moments that are too large, or that the real one lacks, and can choose the wrong order."], "caution": "Some of these results are doubtful; see the notes after them.", "structure": {"cell": {"a": 8.8, "c": 10.882}, "sites": [["Sr", "3a", 0, 0, 0], ["Co", "18f", 0.0159, 0.199, 0.3881], ["S", "6c", 0, 0, 0.2621], ["S", "18f", 0.029, 0.3935, 0.2472]], "relaxed_in": "r²SCAN", "starting_structure": "a calculated one from the Alexandria database"}, "values": {"sites": {"Sr": {"Vzz_1e21_V_per_m2": -6.76, "asymmetry": 0.03, "isotope": "87Sr", "quadrupole_coupling_size_MHz": 49.9, "highest_NQR_line_MHz": 8.31}, "Co": {"Vzz_1e21_V_per_m2": -3.03, "asymmetry": 0.19, "isotope": "59Co", "quadrupole_coupling_size_MHz": 30.8, "highest_NQR_line_MHz": 6.58}, "S1": {"Vzz_1e21_V_per_m2": -2.08, "asymmetry": 0.28, "isotope": "33S", "quadrupole_coupling_size_MHz": 3.49, "highest_NQR_line_MHz": 1.77}, "S2": {"Vzz_1e21_V_per_m2": 5.7, "asymmetry": 0.52, "isotope": "33S", "quadrupole_coupling_size_MHz": 9.57, "highest_NQR_line_MHz": 5.0}}}, "ground_state": {"method": "r²SCAN", "program": "dft", "energy_above_hull_meV_per_atom": 141, "magnetic_order": "antiferromagnetic"}, "notes_on_the_results": {"notes": ["By Löwdin's projections, Co's d orbitals hold 7.82 electrons, and dxy + dx²−y² − (dxz + dyz)/2 − dz² is −0.01, with z along the axis of Vzz. These counts move charge from anions to cations, so they compare only between sites with like neighbours, and to about 0.03 electron. A positive imbalance makes Vzz more positive, but uneven p orbitals, which aren't counted, often outweigh it.", "At Sr, S1 and S2, a coarser mesh of k-points may change the gradient by up to a quarter, or by 0.04 × 10²¹ V/m² where it is small.", "The gradients are those of the magnetic state, whose order, uneven filling of the orbitals or slight distortion can give a site a gradient or an asymmetry that the structure's symmetry forbids. Where it makes a site's atoms differ, the largest is given. Vzz runs from −3.03 to −2.43 at Co and from +4.86 to +5.70 at S2. An NQR line leaves out the hyperfine field of that order, which would split it.", "The remaining notes are on the crystal's structure and ground state.", "In its magnetic order, a distortion shifts atoms by up to 0.01 Å, which is averaged out in the structure that is given."]}, "run_times": {"this_property": ["r²SCAN single point with electric field gradients, 2 runs (30 atoms, spin-polarised): 2.4 min (5×5×5 k-mesh) and 3.6 min (6×6×6 k-mesh) on 16 vCPUs (Intel Xeon).", "r²SCAN single point (30 atoms, 6×6×6 k-mesh, spin-polarised): 4.1 min on 16 vCPUs (Intel Xeon).", "Together these used 2.7 vCPU-hours."]}}